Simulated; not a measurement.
{"formula": "ZnMnSiO4", "space_group": "Cmcm", "property": "surface energy and band edges", "of": {"face": "(1 1 0)", "termination": "half a plane of Mn, with 3 O at 1.19 Å beneath it as cut"}, "method": {"name": "r²SCAN+U (U = 1.7 eV on Mn) on a slab, with HSE06 for the band edges that are marked so", "program": "dft", "known_error": "Magnets with a gap are untested, and on ten faces of other crystals ionisation energies were on average 0.8 eV too low in r²SCAN and 0.4 eV off in HSE06, and up to 1.7 and 1.1 too low. No slab in those tests had a U."}, "notes": ["The slab was started in the crystal's magnetic order, and no other was tried at the face.", "The moments are sizes, for each element's outermost atoms, however deep those lie. Each is within a sphere whose radius is about 0.4 of its atom's shortest bond, so a change in that bond at the face changes the value by that alone.", "The cut leaves half of one plane on each side, and a face that ends in a whole plane can have very different values.", "The cut breaks 18.8 Mn–O (2.16 to 2.22 Å) bonds per nm², for the two new faces together.", "With a U, the d or f electrons at a face may have several states, and no other was sought.", "The slab is bare and stoichiometric. A learned potential (PET-OMat) chose its cut and starting positions, from which r²SCAN+U relaxed it, with its middle held. A reconstruction may have been missed.", "The remaining notes are on the crystal's structure and ground state.", "In our tests on oxides of divalent Mn or Ni, the gap in r²SCAN with a U was mostly too narrow, by up to 1.8 eV.", "r²SCAN+U can choose the wrong magnetic order, or give one to a crystal that really has none."], "structure": {"cell": {"a": 5.738, "b": 8.728, "c": 6.126}, "sites": [["Zn", "4c", 0, 0.3364, 0.25], ["Mn", "4a", 0, 0, 0], ["Si", "4c", 0, 0.6446, 0.25], ["O", "8f", 0, 0.2467, 0.5349], ["O", "8g", 0.2237, 0.5247, 0.25]], "relaxed_in": "r²SCAN+U (U = 1.7 eV on Mn)", "starting_structure": "a calculated one from the Alexandria database", "slab": {"atoms": 140, "thickness_A": 24.0, "surface_cell": {"a": 6.13, "b": 10.45, "gamma": 90.0}}}, "values": {"surface_energy_J_per_m2": 1.03, "ionisation_energy_eV": 4.47, "electron_affinity_eV": 2.18, "ionisation_energy_hse06_eV": 5.08, "electron_affinity_hse06_eV": 1.74, "gap_at_face_eV": 2.29, "tensile_surface_stress_averaged_over_directions_N_per_m": -1.4, "outer_atoms_move_out_from_slab_middle_A": {"Mn": -0.61}, "moment_within_spheres_of_topmost_atoms_μB": {"Mn": 3.9}, "their_moment_within_spheres_in_the_crystal_μB": {"Mn": 4.27}}, "ground_state": {"method": "r²SCAN+U", "program": "dft", "energy_above_hull_meV_per_atom": 28, "magnetic_order": "antiferromagnetic"}, "run_times": {"this_property": ["The learned potential PET-OMat, first guess at the structure, which DFT may not use (14 atoms): 9 s on 4 vCPUs (AMD EPYC).", "The learned potential PET-OMat, screening and relaxations of candidate slabs, 4 runs: from 2.7 min (at most 96 atoms, 1 face) to 8.7 min (at most 96 atoms, 12 faces) on 16 vCPUs (AMD EPYC), summing to 20 min.", "r²SCAN+U relaxation in a fixed cell, 6 runs (spin-polarised, cell with vacuum): from 17 s (42 atoms, 9 k-points, 5 steps) to 1.7 min (84 atoms, 8 k-points, 7 steps) on 16 vCPUs, summing to 6.3 min.", "r²SCAN+U single point, 11 runs (spin-polarised): from 9 s (28 atoms, 48 k-points) to 2.2 min (140 atoms, 8 k-points, cell with vacuum) on 16 vCPUs, summing to 7.9 min.", "r²SCAN+U single point (14 atoms, 96 k-points, spin-polarised): 48 s on 4 vCPUs (Intel Xeon).", "r²SCAN+U single point with band energies, 3 runs (spin-polarised, cell with vacuum): from 66 s (70 atoms, 16 k-points, bands at 22 k-points) to 6.5 min (140 atoms, 8 k-points, bands at 17 k-points) on 16 vCPUs, summing to 10 min.", "r²SCAN+U single point with band energies (14 atoms, 48 k-points, bands at 1 k-point, spin-polarised): 7 s on 4 vCPUs (AMD EPYC).", "HSE06 single point with band energies (14 atoms, 48 k-points, bands at 2 k-points, spin-polarised): 21 s on 16 vCPUs (AMD EPYC).", "HSE06 single point, 3 runs (spin-polarised, cell with vacuum): from 2.2 min (42 atoms, 6 k-points) to 3.3 min (84 atoms, 4 k-points) on 16 vCPUs (Intel Xeon), summing to 8.7 min.", "Together these used 14 vCPU-hours.", "These runs were for 3 cuts of its faces together."]}}